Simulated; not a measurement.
{"formula": "GaSe2", "space_group": "Pm", "property": "Bader charges", "method": {"name": "r²SCAN+rVV10, with Bader's analysis of the density", "program": "our DFT code", "known_error": "In our tests on over 100 crystals, our DFT code's and VASP's mean charges of an element differed by 0.01 e in the median, and by about 0.3 e at most, in perchlorates, where our DFT code's match a calculation with all the electrons."}, "notes": ["Sites are numbered by element in the order of the structure's list, and are given only where an element's atoms differ by 0.05 e or more.", "A Bader charge is not an oxidation state: in a salt it's usually smaller, and in an alloy it also counts how the atoms share the space.", "Our own script averages the atoms' charges, and gives any maximum of the density on a bond between two like atoms of a non-metal or metalloid to those atoms."], "caution": "The crystal's structure or ground state is in some doubt; see the notes after the results.", "structure": {"cell": {"a": 5.867, "b": 3.723, "c": 7.082, "beta": 102.98}, "sites": [["Ga", "1a", 0, 0, 0], ["Ga", "1b", 0.2765, 0.5, 0.7404], ["Se", "1a", 0.2922, 0, 0.4964], ["Se", "1a", 0.4132, 0, 0.9957], ["Se", "1a", 0.9043, 0, 0.3063], ["Se", "1b", 0.8606, 0.5, 0.7764]], "relaxed_in": "r²SCAN+rVV10", "starting_structure": "a calculated one from the Alexandria database"}, "values": {"mean_charges_e": {"Ga": 1.07, "Se": -0.53}, "charges_of_unlike_sites_e": {"Se1": -0.38, "Se2": -0.73, "Se3": -0.27, "Se4": -0.75}, "mean_basin_volumes_Å3": {"Ga": 13.6, "Se": 30.8}}, "ground_state": {"method": "r²SCAN+rVV10", "program": "our DFT code", "energy_above_hull_meV_per_atom": 105, "magnetic_order": "none"}, "notes_on_the_results": {"notes": ["The remaining notes are on the crystal's structure and ground state.", "The crystal's relaxation began in space group P1 with 6 atoms in the primitive cell, and ended within 0.03 Å of the higher symmetry of space group Pm.", "In r²SCAN+rVV10, a gap as narrow as this crystal's is often half the real one, or less."]}, "run_times": {"this_property": ["Our DFT code, r²SCAN+rVV10 single point with Bader charges (6 atoms, 280 k-points): 15 s on 16 vCPUs (AMD EPYC)."]}}